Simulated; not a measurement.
{"formula": "TbErGeBr2", "space_group": "P3m1", "property": "relaxed structure and formation energy", "method": {"name": "r²SCAN+rVV10", "program": "our DFT code", "known_error": "On layered crystals in our tests, it missed measured formation enthalpies by 0.08 eV per atom and volumes by 1.9% on average. Its competing phases and elements may have used any of our builds. Put on one zero, their energies agreed within 0.13 meV per atom in nine of ten, but about one magnetic run in fifty ended in another state."}, "notes": ["The hull is built from a list of measured and predicted phases of these elements, in the same method. Most of those were relaxed by a learned potential and then loosely by DFT, which in a few left the potential's cell as it was.", "A label such as Br1 counts that element's sites, in the structure's order.", "Our list of phases has no other structure of this formula, so none was compared.", "Tb and Er are calculated as trivalent, with their 4f electrons held in the core, so those moments and levels are left out. Their PAW files are pslibrary's, regenerated with an added f projector that was set by agreement with VASP.", "Holding 4f in the core leaves false steps in formation energy from one lanthanide to the next. The energy above the hull mostly cancels these steps. A frozen 4f shell overstates the lanthanides' contraction. In our r²SCAN tests against measured cells, insulators' volumes were typically 2% too large with Pr or Nd and 1 to 2% too small with Dy to Tm, against 0.5% too large with Y, La or Lu."], "caution": "Some of these results are doubtful; see the notes after them.", "values": {"formation_energy_eV_per_atom": -1.683, "energy_above_hull_meV_per_atom": 1, "band_gap_eV": 0.23, "gap_is_direct": false, "least_direct_gap_eV": 0.65, "density_g_per_cm3": 6.55, "volume_Å3_per_atom": 28.34, "magnetic_order_without_4f_moments": "none", "dimensions_of_bonding": 2, "is_polar": true, "nearest_neighbours_Å": {"Er–Ge": 2.83, "Tb–Ge": 2.85, "Er–Br": 2.92, "Tb–Br": 2.95}, "neighbours": {"Tb": "3 Ge at 2.85 Å and 3 Br at 2.95 Å", "Er": "3 Ge at 2.83 Å and 3 Br at 2.92 Å", "Ge": "3 Er at 2.83 Å and 3 Tb at 2.85 Å", "Br1": "3 Er at 2.92 Å", "Br2": "3 Tb at 2.95 Å"}, "shortest_distances_of_other_pairs_Å": {"Tb–Er": 3.94}, "lowest_mixture_of_other_formulas": [{"formula": "Er2GeBr2", "space_group": "P-3m1", "share_of_atoms": 0.5, "formation_energy_eV_per_atom": -1.67, "structure_is_by_analogy": true}, {"formula": "Tb2GeBr2", "space_group": "P-3m1", "share_of_atoms": 0.5, "formation_energy_eV_per_atom": -1.697, "structure_is_by_analogy": true}], "energy_above_that_mixture_meV_per_atom": 1}, "structure": {"cell": {"a": 4.094, "c": 9.764}, "sites": [["Tb", "1a", 0, 0, 0], ["Er", "1b", "1/3", "2/3", 0.3231], ["Ge", "1c", "2/3", "1/3", 0.1639], ["Br", "1a", 0, 0, 0.4992], ["Br", "1b", "1/3", "2/3", 0.8191]], "relaxed_in": "r²SCAN+rVV10", "before_relaxation": {"source": "a calculated one from the Open Quantum Materials Database", "space_group": "P3m1", "cell": {"a": 4.13, "c": 10.035}, "sites": [["Tb", "1a", 0, 0, 0], ["Er", "1b", "1/3", "2/3", 0.3181], ["Ge", "1c", "2/3", "1/3", 0.1612], ["Br", "1a", 0, 0, 0.4914], ["Br", "1b", "1/3", "2/3", 0.8226]]}}, "notes_on_the_results": {"notes": ["DFT reaches this structure both by itself and after a learned potential has taken the relaxation's first steps. No distortion of lower symmetry was looked for, except any that an order of spins or orbitals brings, so the crystal may be unstable against one.", "With a gap as narrow as this crystal's, r²SCAN+rVV10 can put the wrong valley lowest, as it does in Ge.", "Through its 3 Br, Tb shares corners with 6 Tb (Tb–Br–Tb 88°). Through its 3 Br, Er shares corners with 6 Er (Er–Br–Er 89°). That count leaves out Ge.", "The strongest bonds, judged by their lengths, form layers, and the shortest contact between those is Br–Br at 3.92 Å.", "The formation energy is relative to hcp Tb (taken without spin, though weak 5d moments would lower that metal by about 20 meV per atom in r²SCAN with 4f frozen), hcp Er (taken without spin, though weak 5d moments would lower that metal by about 20 meV per atom in r²SCAN with 4f frozen), diamond Ge and solid Br₂.", "No moments survive from a start with parallel spins.", "The band gap is indirect, from Γ to M. The least direct gap lies at M.", "In r²SCAN+rVV10, a gap as narrow as this crystal's is often half the real one, or less."]}, "run_times": {"relaxation_and_ground_state": ["The learned potential PET-OMat, first guess at the structure, which DFT may not use (5 atoms): 9 s on 4 vCPUs (Intel Xeon).", "Our DFT code, r²SCAN+rVV10 single point, 6 runs (5 atoms): from 5 s (72 k-points, light settings) to 19 s (72 k-points, spin-polarised) on 4 vCPUs (Intel Xeon), summing to 80 s.", "Our DFT code, r²SCAN+rVV10 relaxation, 5 runs (5 atoms): from 10 s (144 k-points, 2 steps) to 42 s (144 k-points, 8 steps) on 4 vCPUs (Intel Xeon), summing to 1.9 min.", "Our DFT code, r²SCAN+rVV10 single point with band energies, 2 runs (5 atoms, 243 k-points): 11 s (bands at 26 k-points) and 15 s (bands at 111 k-points) on 4 vCPUs (Intel Xeon).", "Together these used 15 vCPU-minutes."]}}